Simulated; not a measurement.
{"formula": "UO3", "space_group": "Pm-3m", "property": "effective masses", "method": {"name": "r²SCAN without spin–orbit coupling or phonons, as the bare bands' conductivity masses, averaged over each edge's carriers at 300 K", "program": "The DFT code and BoltzTraP2 26.3.1"}, "notes": ["The distance to the next band is the least at one k-point, among the states within 0.1 eV of the edge.", "A density-of-states mass gives the effective density of states at 300 K, and can lie under the conductivity mass where a band isn't parabolic.", "Spin–orbit coupling splits a degenerate valence top, and in our tests on nine cubic crystals made the holes' density-of-states mass 1.8 times lighter.", "In reality an actinide's 5f bands are much changed by spin–orbit coupling and by correlation, which are left out, so the figures for any edge that is made of them are only a rough guide.", "The remaining notes are on the crystal's structure and ground state.", "A real form can lie above another if it is made at high pressure or temperature. DFT can also misrank two forms, as r²SCAN puts rutile above anatase, and hcp Co above bcc.", "Where empty 5f levels set the gap, that in r²SCAN can be far narrower than a hybrid functional's, and we haven't tested it against measurement.", "With spin–orbit coupling a gap in r²SCAN is usually too narrow, so it needn't be nearer the real one than the gap without."], "caution": "Some of these results are doubtful; see the notes after them.", "values": {"electron_mass_mₑ": 21, "electron_density_of_states_mass_mₑ": 14, "effective_density_of_conduction_states_at_300_K_per_cm3": 1.3e+21, "conduction_bottom_at": "R", "distance_to_the_next_conduction_band_eV": 0.08, "hole_mass_mₑ": 0.85, "hole_density_of_states_mass_mₑ": 1.8, "effective_density_of_valence_states_at_300_K_per_cm3": 6.2e+19, "valence_top_at": "Γ", "distance_to_the_next_valence_band_eV": 0.0}, "structure": {"cell": {"a": 4.14}, "sites": [["U", "1a", 0, 0, 0], ["O", "3d", 0.5, 0, 0]], "relaxed_in": "r²SCAN", "starting_structure": "a measured one from the Crystallography Open Database"}, "ground_state": {"method": "r²SCAN", "program": "dft", "energy_above_hull_meV_per_atom": 19, "magnetic_order": "none"}, "notes_on_the_results": {"notes": ["Three bands meet at the valence top.", "The remaining notes are on the crystal's structure and ground state.", "The crystal lies 19 meV per atom above another structure of this formula, one from our own calculations in space group I4/mmm."], "on_the_method": {"known_error": "We have no test on bands as narrow as its electrons', whose masses depend strongly on the functional, and whose real carriers often hop as small polarons."}}, "run_times": {"this_property": ["r²SCAN single point with band energies, 6 runs (4 atoms, 128 k-points): from 3 s (bands at 40 k-points) to 8 s (bands at 320 k-points) on 4 vCPUs (AMD EPYC), summing to 29 s.", "BoltzTraP2, band interpolation and Boltzmann transport (4 atoms, 7 bands, 214 irreducible k-points): 18 s on 4 vCPUs (AMD EPYC).", "Together these used 3.1 vCPU-minutes."]}}